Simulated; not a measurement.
{"formula": "Fe2Ir", "space_group": "C2/m", "property": "magnetic moments under pressure", "method": {"name": "r²SCAN, from cells of slightly less and more volume with the shape and atoms relaxed, at 0 K", "program": "dft", "known_error": "In our tests of r²SCAN on three strongly magnetic metals, the net moment's fall with pressure was within 12% of the measured one in two of them, but three times too small in YFe₂, and in 29 crystals whose d ln m/d ln V was 1 or more, another meta-GGA found no magnetic order in half, and typically differed by a factor of two in the rest."}, "notes": ["The values leave out spin–orbit coupling.", "The remaining notes are on the crystal's structure and ground state.", "r²SCAN puts the magnetic metals Cr, Fe and Co too low in energy beside many of their compounds, so one that has been made can seem unstable, most of all where that element is among its competing phases.", "r²SCAN can give a metal moments that are too large, or that the real one lacks, and can choose the wrong order."], "values": {"log_moment_slope_with_log_volume": 0.83, "hydrostatic_bulk_modulus_GPa": 210}, "structure": {"cell": {"a": 9.358, "b": 2.888, "c": 6.04, "beta": 108.87}, "sites": [["Fe", "4i", 0.0043, 0, 0.2384], ["Fe", "4i", 0.3348, 0, 0.9231], ["Ir", "4i", 0.3387, 0, 0.4078]], "relaxed_in": "r²SCAN", "starting_structure": "a calculated one from the Alexandria database"}, "ground_state": {"method": "r²SCAN", "program": "dft", "energy_above_hull_meV_per_atom": 81, "magnetic_order": "ferromagnetic"}, "notes_on_the_results": {"notes": ["With 2% less and more volume (steps of 0.02 in ln V), and the shape and atoms relaxed, in the same magnetic order, the pressure changes by +4.41 and −3.98 GPa, which is a bulk modulus of 210 GPa. Each 1% of volume changes a by 0.42%, b by 0.37% and c by 0.18%, and the angles too.", "The integral of the spin density's size, which is 2.34 μB per atom, changes by −1.66% when squeezed and by +1.68% when stretched, so d ln m/d ln V is 0.83. The net moment changes by −0.100 and +0.102 μB per formula unit.", "The remaining notes are on the crystal's structure and ground state.", "Another structure of this formula, one from Alexandria in space group Cmcm, lies 61 meV per atom below the crystal."]}, "run_times": {"this_property": ["r²SCAN relaxation in a fixed cell, 9 runs (6 atoms, 1,152 k-points, spin-polarised): from 21 s (2 steps) to 38 s (4 steps) on 16 vCPUs (AMD EPYC), summing to 4.5 min."]}}